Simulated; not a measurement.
{"film": "amorphous In–Ga oxide (In:Ga = 1:5)", "defect": "an oxygen vacancy", "method": "Plane-wave PAW DFT in VASP 6.6.1, with the potentials In_d, Ga_d_GW, Zn, O and H, at 450 eV, in a periodic amorphous cell of about 72 metal atoms, made self-consistent at the one k-point (¼, ¼, ¼). Each run begins with a rough one in PBEsol, which in a charged cell gives a BRMIX warning, as it starts from neutral atoms. Every run is a single point at a structure that r²SCAN relaxed in our DFT code, in a cell that a learned potential had quenched. A defect's structure is a minimum from a search about one site. It needn't be the lowest there, nor its charge the stable one. The cell has one defect for about 100 O, and a uniform background cancels any charge. Its O are matched to the perfect film's by the least movement, which also names any vacant site, and a distance from the defect is from the nearest of that site and its H. The O K edge is the absorption of X-rays by one O's 1s electron, in the dipole approximation, as the mean of three polarisations. The cell is made self-consistent, without spin, with a whole 1s electron or half of one taken from that O and from the cell, in the meta-GGA r²SCAN or LAK. With that density held, the empty levels are found at four special k-points. A line's energy is its level, plus the cost in total energy of the whole hole in the same functional, plus one constant for each method, which puts crystalline ZnO's highest peak at 537.6 eV, the median of seven published spectra, which span 1.1 eV. Lines are Gaussians, 1 eV wide at half height, and there are no vibrations or excitations of a second electron. Everything is for 528 to 548 eV. The edge is where the cross-section first reaches 0.25 Mb, the mean energy is weighted by it, and a peak is a maximum that stands out by 3% of the highest. An initial-state shift is the depth of r²SCAN's 1s level with no hole, less the mean in the perfect cell. For that, the levels of the half of the atoms that lie furthest from the defect are aligned with the perfect cell's. The O is the hydroxyl's, or at a vacancy the one within 4 Å whose level the vacancy changes most, up or down. It's compared with the O at the same site of the perfect film. A film's spectrum would be the mean over all its O. The initial-state shifts aren't corrected for the charged defect's periodic images or background. In, Ga and Zn count as bonded to O within 2.65, 2.35 and 2.5 Å, and to H within 2.45, 2.2 and 2.25, and H to O within 1.3.", "film's_making": "The film is modelled by 8 cubic, periodic and stoichiometric cells of 180 atoms, with no surface and no hydrogen of their own. A learned potential cooled each from a melt, at 10 K/ps from 1,900 to 700 K, at no pressure. r²SCAN relaxed the cells to zero pressure, though a cube keeps a shear stress of about 1 GPa, and aged them: it put a vacancy (neutral, and +2) or a proton at each O, or a hydride beside each metal atom, relaxed, undid that and relaxed again, and kept any form that was over 0.04 eV lower with no O–O or metal–metal bond. A wider search can still find lower ones. A sputtered or ALD film isn't made so, and its structure may differ.", "known_errors": "At three sites in r²SCAN with a whole hole, a 3×3×3 mesh in place of the four k-points changed the cross-section by 1% on average, and moved the edge and peaks by at most 0.1 eV, though a faint peak can come or go. No larger cell was tried, and no second code has repeated a spectrum.", "lab_check": "Six measured peaks of crystalline β-Ga₂O₃, In₂O₃ and Mg(OH)₂ were compared with our nearest ones. On the scale that we had fixed beforehand, from the highest peaks of ZnO and MgO, r²SCAN's with a whole hole were 1.0 eV off on average, or 30% of the peaks' spacing, which misses our bar of 15%. That matched different peaks of MgO, so after seeing the spectra we set the scale here on ZnO alone. On it the miss is 0.5 eV (15%) with a whole hole in either functional, which is no fresh test. Half a hole does as well on the oxides, but gives no separate first peak in the hydroxide. The heights weren't checked, and we found no measured spectrum of a film like these or of a defect.", "series": "O K edges: oxygen vacancies in amorphous In–Ga oxide (In:Ga = 1:5)", "cell": {"name": "cell 1, site 81", "atoms_with_no_defect": "In12 Ga60 O108", "side_Å": 12.97, "film's_density_g/cm³": 5.5}, "charge": "+2", "metals_about_the_vacant_site_in_the_perfect_film": "InGa3", "atoms_within_4_Å_of_the_defect_or_described_below,_by_their_numbers_in_this_cell,_xyz_in_Å": "the vacant site: 0.00 0.00 0.00; O 104: 0.59 -0.31 1.54; In 6: 1.53 -1.32 -0.19; Ga 23: 0.46 1.53 1.51; O 78: 1.70 0.28 -1.63; Ga 60: 0.33 1.53 -1.81; O 161: -0.38 -2.40 -0.34; O 177: 0.70 2.40 -0.14; O 133: -1.33 1.88 1.49; Ga 45: -2.15 -1.82 0.05; O 175: -0.86 0.50 -2.84; O 101: -2.32 -1.12 1.76; O 118: -2.66 -0.79 -1.48; Ga 54: -0.29 -1.07 3.07; Ga 69: -2.68 0.75 2.30; O 166: 2.16 -2.77 1.12; O 171: -1.82 2.67 -1.83; In 7: -1.62 3.36 0.12; Ga 63: -2.70 0.98 -2.41; O 144: 1.69 2.20 2.73; O 90: 3.44 -0.50 1.86; Ga 61: -0.62 -1.11 -3.76; O 145: 3.51 -1.56 -1.10", "about_this_form": ["The film doesn't go back once this defect is undone, so its changes include a lasting rearrangement."], "O": "atom 177", "is": "the most changed O within 4 Å", "neighbours_(and_how_many_O_each_metal_has)": "Ga at 1.89 Å (4 O), Ga at 1.92 Å (4 O), In at 2.25 Å (5 O), In at 2.53 Å (5 O)", "from_the_defect_Å": 2.51, "in_the_perfect_film": "Ga at 1.94 Å (5 O), Ga at 1.95 Å (5 O), In at 2.19 Å (6 O), In at 2.41 Å (5 O)", "moved_from_there_Å": 0.11, "initial-state_shift_in_r²SCAN_eV": 0.99, "of_which_the_change_from_the_perfect_film_eV": 0.58, "absorption_in_the_perfect_film": {"cross-section_in_Mb_at_every_0.5_eV_from_528_eV": {"r²SCAN, whole hole": "0.00 0.00 0.00 0.00 0.00 0.00 0.00 0.03 0.15 0.48 0.85 1.08 1.23 1.12 0.83 0.57 0.52 0.59 0.61 0.55 0.50 0.50 0.57 0.64 0.72 0.79 0.85 0.92 0.80 0.60 0.43 0.34 0.35 0.36 0.34 0.31 0.32 0.31 0.29 0.27 0.26", "r²SCAN, half a hole": "0.00 0.00 0.00 0.00 0.00 0.00 0.02 0.08 0.24 0.48 0.71 0.96 1.16 1.22 1.07 0.79 0.66 0.69 0.67 0.61 0.57 0.62 0.70 0.75 0.78 0.80 0.96 1.10 1.04 0.81 0.60 0.53 0.53 0.49 0.42 0.41 0.40 0.36 0.32 0.30 0.31", "LAK, whole hole": "0.00 0.00 0.00 0.00 0.00 0.00 0.00 0.03 0.18 0.52 0.86 1.07 1.17 1.06 0.79 0.55 0.50 0.60 0.63 0.53 0.47 0.47 0.53 0.58 0.66 0.74 0.81 0.88 0.77 0.60 0.44 0.35 0.35 0.36 0.34 0.31 0.32 0.31 0.29 0.26 0.26"}, "peaks_in_eV_(and_Mb)": {"r²SCAN, whole hole": "534.0 (1.23), 536.8 (0.62), 541.5 (0.92)", "r²SCAN, half a hole": "534.4 (1.22), 541.6 (1.11)", "LAK, whole hole": "534.0 (1.17), 536.8 (0.64), 541.5 (0.88)"}, "edge_eV": {"r²SCAN, whole hole": 532.19, "r²SCAN, half a hole": 532.02, "LAK, whole hole": 532.13}, "mean_energy_eV": {"r²SCAN, whole hole": 538.71, "r²SCAN, half a hole": 539.01, "LAK, whole hole": 538.7}}, "absorption_with_the_defect": {"cross-section_in_Mb_at_every_0.5_eV_from_528_eV": {"r²SCAN, whole hole": "0.00 0.00 0.00 0.00 0.00 0.00 0.00 0.01 0.07 0.37 0.99 1.29 1.12 0.94 0.86 0.74 0.62 0.66 0.76 0.74 0.66 0.60 0.58 0.63 0.70 0.66 0.56 0.55 0.55 0.51 0.46 0.38 0.32 0.29 0.29 0.29 0.28 0.27 0.27 0.28 0.29", "r²SCAN, half a hole": "0.00 0.00 0.00 0.00 0.00 0.00 0.00 0.03 0.15 0.42 0.78 1.06 1.16 1.08 0.97 0.81 0.73 0.85 0.95 0.91 0.78 0.69 0.71 0.81 0.87 0.79 0.70 0.67 0.68 0.70 0.61 0.50 0.42 0.39 0.37 0.34 0.32 0.31 0.32 0.32 0.33", "LAK, whole hole": "0.00 0.00 0.00 0.00 0.00 0.00 0.00 0.02 0.10 0.48 1.08 1.23 1.02 0.86 0.82 0.73 0.61 0.65 0.75 0.73 0.63 0.56 0.55 0.58 0.64 0.63 0.56 0.55 0.53 0.49 0.44 0.37 0.32 0.29 0.29 0.29 0.28 0.27 0.28 0.28 0.29"}, "peaks_in_eV_(and_Mb)": {"r²SCAN, whole hole": "533.5 (1.29), 537.1 (0.77), 540.1 (0.70)", "r²SCAN, half a hole": "533.9 (1.16), 537.1 (0.95), 539.9 (0.87), 542.4 (0.70)", "LAK, whole hole": "533.3 (1.25), 537.2 (0.76), 540.2 (0.65)"}, "edge_eV": {"r²SCAN, whole hole": 532.36, "r²SCAN, half a hole": 532.22, "LAK, whole hole": 532.27}, "mean_energy_eV": {"r²SCAN, whole hole": 538.42, "r²SCAN, half a hole": 538.73, "LAK, whole hole": 538.39}}, "change_from_the_perfect_film_eV": {"edge": {"r²SCAN, whole hole": 0.17, "r²SCAN, half a hole": 0.2, "LAK, whole hole": 0.14}, "mean energy": {"r²SCAN, whole hole": -0.3, "r²SCAN, half a hole": -0.28, "LAK, whole hole": -0.3}}, "run_times": ["r²SCAN ground state, with core levels and field gradients, in VASP, 2 runs (179 to 180 atoms): 468 to 590 s each on 16 vCPUs (Intel Xeon).", "r²SCAN single point with a core hole, and its absorption at that density, in VASP, 2 runs (179 to 180 atoms): 2,547 to 3,172 s each on 16 vCPUs (AMD EPYC).", "r²SCAN single point with half a core hole, and its absorption at that density, in VASP, 2 runs (179 to 180 atoms): 1,766 to 2,714 s each on 16 vCPUs (AMD EPYC, Intel Xeon).", "LAK single point with a core hole, and its absorption at that density, in VASP, 2 runs (179 to 180 atoms): 1,694 to 3,337 s each on 16 vCPUs (Intel Xeon).", "LAK ground state, with core levels and field gradients, in VASP, 2 runs (179 to 180 atoms): 520 to 637 s each on 16 vCPUs (AMD EPYC, Intel Xeon)."]}